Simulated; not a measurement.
{"material": "amorphous SiO₂/largely crystalline HfO₂ with an oxide layer of 75% Y and 25% Ga", "family": "dipole layers between amorphous silica and largely crystalline hafnia", "design": {"dopant": "Ga", "codopant": "Y", "share": 75}, "added_cations_1e14_per_cm2": {"Ga": 1.81, "Y": 5.44}, "method": "Learned potentials made this structure. NEP89 quenched the two films, and PET-MAD relaxed them, and then, with every mass set to 25 u, melted the middle of the stack at 5000 K, held it at 3200 K for 4.5 ps, cooled it to 1400 K in 9 ps and then to 100 K, and relaxed it. r²SCAN at 500 eV (PAW, Γ point, dipole correction) then relaxed it for up to 12 steps, towards 0.12 eV/Å. Atoms tagged 0 stayed where the potentials put them, and those tagged 2 moved as one body. The undoped stacks' and crystalline oxides' values were calculated beforehand in the DFT code, with the same PAW files. A threshold shift is the vacuum step of a blank, which is the same stack with a layer of HfO₂, less this stack's.", "check_against_measurements": "This method missed its check: for six elements, differences between mean shifts were 0.32 V off, where 0.25 was allowed and predicting no change gives 0.44. That supports a large change's direction, and not its size. The other quantities are unchecked. No measured shift was compared for Ga. Measured with Y alone, in other stacks: −0.14 V for 0.1 nm of its oxide, and −0.22 V for 0.7 nm (Zheng et al., IEEE Transactions on Electron Devices, 2022).", "limits": "There is no silicon channel, gate metal or fixed charge, and the layer was put at the interface by hand. The potentials have no explicit long-range electrostatics. PET-MAD's energies favour large dipoles more than r²SCAN's do, so it probably exaggerates differences between layers. The slab's free faces can set its gap. The melt's height is fixed by an assumed volume for each oxide, which the added thickness mostly repeats.", "note": "This is one small glass. Its step scatters from glass to glass by 0.6 to 1.2 V, depending on the layer, so only the mean of many is a prediction. A state's shares are as the DFT code divides it among the atoms, and another division would give other shares.", "zero_of_the_shifts": "The blank only adds HfO₂ to HfO₂, which should shift nothing, yet its vacuum step lies 0.26 ± 0.05 V from that of the stack with no layer, for an unknown cause. So the zero of these shifts is unsure by about that much, and those from the blank were mostly more negative than the measured ones. This layer's mean shift is negative from the blank and positive from the stack with no layer, so the calculation doesn't show which way it moves a threshold.", "threshold_shift_of_all_cells_V": {"mean": -0.229, "standard_error": 0.067, "cells": 128, "mean_from_the_stack_with_no_layer": 0.036}, "r2SCAN": {"vacuum_step_hafnia_less_silica_eV": -1.892, "slab_gap_eV": 3.831, "highest_filled_state_shares": {"O": 0.95, "Si": 0.01, "Hf": 0.03, "Y": 0.01, "Ga": 0.0}, "lowest_empty_state_shares": {"O": 0.4, "Si": 0.0, "Hf": 0.58, "Y": 0.0, "Ga": 0.01}, "threshold_shift_V": 0.663, "largest_force_left_eV_per_angstrom": 0.053, "dopants": {"Ga": {"effective_coordination_number": 4.9, "oxygen_bond_angstrom": 1.946, "share_of_its_oxygens_on_Si": 0.0, "share_of_its_oxygens_on_Hf": 0.9}, "Y": {"effective_coordination_number": 5.13, "oxygen_bond_angstrom": 2.275, "share_of_its_oxygens_on_Si": 0.48, "share_of_its_oxygens_on_Hf": 0.56}}, "Si_O_Si_bridges": 43, "oxygens_on_one_Si": 10, "O_O_bonds": 0}, "structure_from_the_learned_potentials": {"cell_angstrom": [10.5, 10.5, 29.0], "elements": "O Si O O Si Si O O O O O Si O Si O Si O O Si O O O O Si Si O Si O Si O Si O O O Si Si O O Si O O O Si O Si O Si Si Si O O O Si Si O O O Si O O O O O O O Si O O O O O O O O O Hf Hf O O O O O O O O Hf O O O O O O O Hf O O O O O O Hf Hf O O O O Hf O Hf Hf O O O Hf Hf O O O O Hf O O O Hf O Hf O O O Hf Hf Hf O Hf O Hf O Hf Hf Hf Hf O O Hf O Y Y O O Y O O O Ga O O Y O Y Y O O O Ga", "tags": "10000011001001100010110110111100101010111001000100110000111000100000101021221112222212211222121221111221111112211112122111212222222222111122111111111111111111111111", "positions_angstrom": [[8.399, 9.435, 9.585], [5.124, 1.172, 6.182], [5.323, 3.706, 8.52], [8.865, 1.651, 5.885], [7.66, 2.62, 6.404], [10.136, 1.412, 6.855], [7.864, 1.272, 12.618], [3.042, 2.656, 11.896], [8.237, 4.099, 6.151], [4.528, 6.225, 8.526], [7.601, 10.47, 17.502], [8.641, 9.618, 8.012], [7.549, 8.554, 5.16], [0.702, 2.632, 15.43], [9.838, 1.763, 15.647], [0.167, 6.698, 8.546], [8.772, 8.165, 7.31], [3.753, 8.69, 8.987], [2.985, 10.082, 9.448], [9.89, 0.076, 7.733], [9.728, 4.152, 10.105], [2.934, 8.845, 16.967], [0.75, 8.021, 7.75], [9.564, 7.237, 11.523], [10.193, 9.568, 13.552], [2.434, 0.303, 8.045], [7.243, 8.734, 10.472], [8.047, 7.758, 11.486], [2.326, 3.605, 10.876], [3.289, 4.439, 9.911], [5.025, 7.752, 8.57], [9.002, 6.321, 5.341], [6.216, 1.833, 10.276], [10.246, 2.674, 7.883], [9.279, 1.549, 11.996], [6.013, 2.256, 8.716], [10.332, 0.371, 12.534], [3.163, 4.462, 7.122], [10.276, 2.716, 9.504], [1.322, 4.665, 11.715], [6.399, 9.829, 11.278], [3.552, 1.296, 5.801], [1.809, 5.321, 6.82], [10.366, 8.13, 12.637], [9.44, 5.14, 6.37], [1.423, 5.681, 8.373], [2.34, 0.419, 6.436], [10.211, 4.369, 11.64], [8.935, 7.883, 5.701], [7.305, 10.165, 7.287], [1.969, 10.015, 10.679], [1.641, 1.8, 14.406], [4.047, 4.688, 8.514], [1.264, 8.144, 6.2], [5.156, 1.198, 7.82], [0.493, 4.634, 6.1], [6.25, 7.831, 9.609], [5.427, 0.66, 11.124], [9.459, 1.589, 10.352], [9.471, 5.82, 7.847], [0.996, 1.225, 6.03], [10.416, 8.448, 5.297], [9.607, 5.755, 12.266], [2.024, 6.709, 5.954], [6.22, 2.295, 5.692], [6.49, 9.203, 6.239], [7.465, 2.416, 8.008], [5.609, 8.139, 7.094], [10.271, 7.108, 10.072], [2.268, 9.375, 5.913], [1.33, 2.676, 9.959], [5.518, 10.246, 5.504], [4.545, 5.054, 23.79], [3.692, 3.718, 18.22], [7.029, 10.303, 22.022], [8.504, 3.303, 23.409], [9.176, 7.183, 19.691], [5.898, 8.54, 20.167], [8.799, 9.542, 14.388], [1.78, 3.3, 22.024], [4.547, 8.552, 23.787], [7.026, 3.304, 22.027], [9.752, 3.312, 21.822], [4.548, 1.553, 23.787], [3.862, 0.793, 16.093], [5.914, 5.054, 22.317], [4.505, 10.305, 21.83], [9.899, 6.824, 15.648], [6.203, 3.188, 18.105], [1.78, 6.8, 22.026], [2.105, 1.548, 23.837], [9.799, 1.555, 23.776], [1.822, 10.378, 18.891], [0.666, 5.05, 22.309], [7.914, 7.072, 18.058], [7.359, 8.554, 23.838], [2.104, 5.048, 23.839], [0.424, 1.758, 20.124], [0.603, 4.486, 20.105], [5.694, 1.449, 20.226], [9.33, 3.321, 19.878], [0.669, 8.549, 22.306], [4.501, 6.805, 21.831], [5.53, 5.051, 20.111], [8.504, 9.128, 19.723], [10.002, 3.342, 18.031], [4.82, 2.544, 16.58], [9.852, 3.035, 12.476], [3.381, 5.51, 16.866], [0.67, 1.549, 22.306], [7.36, 1.552, 23.837], [6.448, 1.905, 15.589], [1.54, 2.266, 16.888], [6.9, 10.379, 19.338], [1.667, 3.222, 18.738], [2.105, 8.551, 23.837], [0.403, 8.542, 20.189], [7.028, 6.803, 22.027], [1.782, 10.3, 22.021], [1.751, 8.217, 18.549], [4.324, 4.153, 15.7], [8.473, 1.41, 19.442], [9.798, 5.055, 23.783], [6.882, 5.238, 18.212], [9.8, 8.552, 23.778], [8.505, 6.801, 23.41], [4.5, 3.308, 21.832], [9.752, 6.804, 21.822], [7.358, 5.053, 23.84], [3.25, 3.299, 23.416], [8.506, 10.301, 23.407], [5.917, 1.552, 22.315], [9.755, 10.304, 21.822], [3.252, 10.299, 23.413], [10.371, 9.579, 17.568], [10.097, 5.295, 16.942], [3.121, 2.038, 19.83], [4.567, 7.009, 19.697], [3.252, 6.799, 23.416], [5.918, 8.553, 22.315], [3.649, 0.097, 19.863], [5.228, 6.342, 17.789], [8.338, 5.135, 19.728], [10.19, 10.418, 19.472], [1.545, 4.811, 17.425], [8.182, 2.159, 16.946], [1.64, 0.096, 16.255], [2.888, 6.542, 18.696], [0.075, 6.817, 18.347], [8.427, 8.673, 16.47], [8.147, 4.576, 16.821], [6.079, 9.198, 15.62], [4.881, 0.738, 12.658], [4.77, 3.174, 19.748], [4.991, 10.297, 18.384], [2.545, 6.415, 15.352], [0.863, 6.328, 14.184], [0.358, 4.24, 15.196], [2.418, 0.777, 12.528], [6.631, 0.304, 14.078], [4.188, 0.453, 10.131], [1.078, 9.506, 14.375], [3.212, 8.575, 19.996], [4.632, 9.652, 16.628]]}, "structure_after_r2SCAN": {"cell_angstrom": [10.5, 10.5, 29.0], "elements": "O Si O O Si Si O O O O O Si O Si O Si O O Si O O O O Si Si O Si O Si O Si O O O Si Si O O Si O O O Si O Si O Si Si Si O O O Si Si O O O Si O O O O O O O Si O O O O O O O O O Hf Hf O O O O O O O O Hf O O O O O O O Hf O O O O O O Hf Hf O O O O Hf O Hf Hf O O O Hf Hf O O O O Hf O O O Hf O Hf O O O Hf Hf Hf O Hf O Hf O Hf Hf Hf Hf O O Hf O Y Y O O Y O O O Ga O O Y O Y Y O O O Ga", "tags": "10000011001001100010110110111100101010111001000100110000111000100000101021221112222212211222121221111221111112211112122111212222222222111122111111111111111111111111", "positions_angstrom": [[8.407, 9.425, 9.584], [5.124, 1.172, 6.182], [5.323, 3.706, 8.52], [8.865, 1.651, 5.885], [7.66, 2.62, 6.404], [10.136, 1.412, 6.855], [7.97, 1.178, 12.477], [3.145, 2.684, 11.838], [8.237, 4.099, 6.151], [4.528, 6.225, 8.526], [7.999, 10.465, 17.161], [8.641, 9.618, 8.012], [7.549, 8.554, 5.16], [1.101, 2.608, 15.194], [10.262, 1.721, 15.429], [0.167, 6.698, 8.546], [8.772, 8.165, 7.31], [3.753, 8.69, 8.987], [2.954, 10.049, 9.421], [9.89, 0.076, 7.733], [9.776, 4.174, 10.094], [3.335, 8.778, 16.631], [0.75, 8.021, 7.75], [9.582, 7.217, 11.506], [10.452, 9.561, 13.35], [2.434, 0.303, 8.045], [7.264, 8.7, 10.46], [8.07, 7.757, 11.504], [2.368, 3.625, 10.874], [3.285, 4.501, 9.91], [5.025, 7.752, 8.57], [9.002, 6.321, 5.341], [6.206, 1.793, 10.251], [10.246, 2.674, 7.883], [9.387, 1.52, 11.911], [6.013, 2.256, 8.716], [10.501, 0.395, 12.388], [3.163, 4.462, 7.122], [10.32, 2.744, 9.487], [1.354, 4.68, 11.734], [6.389, 9.784, 11.247], [3.552, 1.296, 5.801], [1.809, 5.321, 6.82], [10.526, 8.112, 12.478], [9.44, 5.14, 6.37], [1.423, 5.681, 8.373], [2.34, 0.419, 6.436], [10.23, 4.366, 11.638], [8.935, 7.883, 5.701], [7.305, 10.165, 7.287], [1.899, 9.924, 10.596], [2.0, 1.738, 14.187], [4.047, 4.688, 8.514], [1.264, 8.144, 6.2], [5.156, 1.198, 7.82], [0.493, 4.634, 6.1], [6.262, 7.805, 9.6], [5.449, 0.627, 11.104], [9.503, 1.595, 10.277], [9.471, 5.82, 7.847], [0.996, 1.225, 6.03], [10.416, 8.448, 5.297], [9.62, 5.746, 12.248], [2.024, 6.709, 5.954], [6.22, 2.295, 5.692], [6.49, 9.203, 6.239], [7.465, 2.416, 8.008], [5.609, 8.139, 7.094], [10.251, 7.09, 10.048], [2.268, 9.375, 5.913], [1.37, 2.703, 9.955], [5.518, 10.246, 5.504], [5.078, 5.054, 23.409], [4.139, 3.758, 17.905], [7.562, 10.303, 21.641], [9.037, 3.303, 23.028], [9.637, 7.162, 19.356], [6.392, 8.522, 19.791], [9.083, 9.538, 14.202], [2.312, 3.3, 21.642], [5.08, 8.552, 23.406], [7.559, 3.304, 21.646], [10.285, 3.312, 21.441], [5.08, 1.553, 23.406], [4.3, 0.715, 15.752], [6.447, 5.054, 21.936], [5.038, 10.305, 21.449], [10.311, 6.795, 15.333], [6.612, 3.168, 17.783], [2.312, 6.8, 21.645], [2.638, 1.548, 23.456], [10.332, 1.555, 23.394], [2.28, 10.347, 18.544], [1.199, 5.05, 21.928], [8.349, 7.029, 17.753], [7.892, 8.554, 23.457], [2.637, 5.048, 23.458], [0.926, 1.767, 19.749], [1.084, 4.508, 19.759], [6.229, 1.461, 19.868], [9.792, 3.301, 19.522], [1.202, 8.549, 21.925], [5.034, 6.805, 21.45], [6.029, 5.063, 19.745], [8.98, 9.114, 19.346], [10.457, 3.36, 17.693], [5.168, 2.515, 16.277], [9.899, 3.012, 12.439], [3.813, 5.516, 16.491], [1.202, 1.549, 21.925], [7.893, 1.552, 23.456], [6.806, 1.915, 15.326], [2.004, 2.251, 16.611], [7.357, 10.363, 18.996], [2.142, 3.246, 18.421], [2.638, 8.551, 23.456], [0.871, 8.535, 19.835], [7.561, 6.803, 21.646], [2.315, 10.301, 21.64], [2.2, 8.164, 18.225], [4.68, 4.097, 15.358], [8.966, 1.39, 19.075], [10.331, 5.056, 23.402], [7.326, 5.225, 17.868], [10.332, 8.552, 23.397], [9.038, 6.801, 23.029], [5.032, 3.308, 21.451], [10.285, 6.804, 21.44], [7.89, 5.053, 23.459], [3.783, 3.299, 23.035], [9.039, 10.302, 23.026], [6.45, 1.552, 21.934], [10.288, 10.304, 21.44], [3.785, 10.299, 23.032], [10.812, 9.56, 17.228], [10.526, 5.276, 16.618], [3.624, 2.031, 19.476], [5.041, 7.002, 19.323], [3.784, 6.799, 23.035], [6.45, 8.554, 21.934], [4.067, 0.073, 19.537], [5.674, 6.328, 17.409], [8.805, 5.103, 19.381], [10.663, 10.414, 19.107], [1.992, 4.816, 17.072], [8.566, 2.158, 16.626], [2.037, 0.067, 15.95], [3.351, 6.508, 18.366], [0.518, 6.805, 18.01], [8.825, 8.635, 16.193], [8.566, 4.535, 16.482], [6.453, 9.056, 15.402], [4.965, 0.73, 12.642], [5.277, 3.157, 19.37], [5.405, 10.29, 18.076], [2.952, 6.416, 14.986], [1.263, 6.294, 13.846], [0.762, 4.2, 14.904], [2.588, 0.712, 12.336], [6.773, 0.228, 13.942], [4.115, 0.422, 10.22], [1.393, 9.51, 14.074], [3.677, 8.545, 19.658], [5.017, 9.575, 16.364]]}, "run_times": ["melt and quench of 2 cells with the learned potential PET-MAD, 64 runs (164 atoms): 2,831 to 5,038 s each on 4 vCPUs (AMD EPYC, Intel Xeon).", "r²SCAN relaxation, 128 runs (164 atoms): 103 to 878 s each on 16 vCPUs (AMD EPYC, Intel Xeon).", "HSE06 single point, 4 runs (164 atoms): 434 to 702 s each on 16 vCPUs (AMD EPYC, Intel Xeon)."]}